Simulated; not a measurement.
{"formula": "TiIrSe4", "space_group": "C2/m", "property": "Bader charges", "method": {"name": "r²SCAN+rVV10, with Bader's analysis of the density", "program": "our DFT code", "known_error": "In our tests on over 100 crystals, our DFT code's and VASP's mean charges of an element differed by 0.01 e in the median, and by about 0.3 e at most, in perchlorates, where our DFT code's match a calculation with all the electrons."}, "notes": ["Sites are numbered by element in the order of the structure's list, and are given only where an element's atoms differ by 0.05 e or more.", "A Bader charge is not an oxidation state: in a salt it's usually smaller, and in an alloy it also counts how the atoms share the space.", "Our own script averages the atoms' charges, and gives any maximum of the density on a bond between two like atoms of a non-metal or metalloid to those atoms.", "Electrons between the atoms, as in an electride, count as an atom's unless the density has a maximum there.", "The values leave out spin–orbit coupling."], "values": {"mean_charges_e": {"Ti": 1.69, "Ir": 0.22, "Se": -0.48}, "charges_of_unlike_sites_e": {"Se1": -0.37, "Se2": -0.58}, "mean_basin_volumes_Å3": {"Ti": 9.4, "Ir": 16.9, "Se": 25.2}}, "structure": {"cell": {"a": 13.328, "b": 3.6, "c": 5.78, "beta": 113.37}, "sites": [["Ti", "2a", 0, 0, 0], ["Ir", "2d", 0, 0.5, 0.5], ["Se", "4i", 0.1236, 0, 0.4638], ["Se", "4i", 0.373, 0, 0.0415]], "relaxed_in": "r²SCAN+rVV10", "starting_structure": "a calculated one from the Alexandria database"}, "ground_state": {"method": "r²SCAN+rVV10", "program": "our DFT code", "energy_above_hull_meV_per_atom": 85, "magnetic_order": "none"}, "run_times": {"this_property": ["Our DFT code, r²SCAN+rVV10 single point with Bader charges (6 atoms, 768 k-points): 11 s on 16 vCPUs (AMD EPYC)."]}}